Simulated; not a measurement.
{"formula": "TaVPt6", "space_group": "P4/mmm", "property": "Bader charges", "method": {"name": "r²SCAN, with Bader's analysis of the density", "program": "our DFT code", "known_error": "In our tests on over 100 crystals, our DFT code's and VASP's mean charges of an element differed by 0.01 e in the median, and by about 0.3 e at most, in perchlorates, where our DFT code's match a calculation with all the electrons."}, "notes": ["Sites are numbered by element in the order of the structure's list, and are given only where an element's atoms differ by 0.05 e or more.", "A Bader charge is not an oxidation state: in a salt it's usually smaller, and in an alloy it also counts how the atoms share the space.", "Our own script averages the atoms' charges, and gives any maximum of the density on a bond between two like atoms of a non-metal or metalloid to those atoms.", "Electrons between the atoms, as in an electride, count as an atom's unless the density has a maximum there.", "The values leave out spin–orbit coupling.", "The remaining notes are on the crystal's structure and ground state.", "r²SCAN can give a metal moments that are too large, or that the real one lacks, and can choose the wrong order."], "structure": {"cell": {"a": 3.948, "c": 7.866}, "sites": [["Ta", "1a", 0, 0, 0], ["V", "1b", 0, 0, 0.5], ["Pt", "1c", 0.5, 0.5, 0], ["Pt", "1d", 0.5, 0.5, 0.5], ["Pt", "4i", 0, 0.5, 0.2477]], "relaxed_in": "r²SCAN", "starting_structure": "a calculated one from the Alexandria database"}, "values": {"mean_charges_e": {"Ta": 1.87, "V": 1.37, "Pt": -0.54}, "charges_of_unlike_sites_e": {"Pt1": -0.56, "Pt2": -0.51, "Pt3": -0.54}, "mean_basin_volumes_Å3": {"Ta": 11.6, "V": 9.6, "Pt": 16.9}}, "ground_state": {"method": "r²SCAN", "program": "our DFT code", "energy_above_hull_meV_per_atom": 27, "magnetic_order": "ferromagnetic"}, "run_times": {"this_property": ["Our DFT code, r²SCAN single point with Bader charges (8 atoms, 784 k-points, spin-polarised): 2.2 min on 4 vCPUs (Intel Xeon)."]}}